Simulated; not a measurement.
{"formula": "Ti2NbO6", "space_group": "P-31m", "property": "effective masses", "method": {"name": "r²SCAN+U without spin–orbit coupling or phonons, as the bare bands' conductivity masses, averaged over each edge's carriers at 300 K", "program": "The DFT code and BoltzTraP2 26.3.1"}, "notes": ["A carrier's mass is the harmonic mean over directions.", "The distance to the next band is the least at one k-point, among the states within 0.1 eV of the edge.", "The masses are averaged over magnetic domains.", "The moments are held in their order, which a real crystal may have lost at 300 K. Another order, even of nearly the same energy, can halve or double a heavy mass.", "These masses can depend strongly on the U, and with the same U two codes differed by a quarter in one of our tests. Real carriers in such a crystal may hop as small polarons, which are left out.", "The remaining notes are on the crystal's structure and ground state.", "r²SCAN+U can choose the wrong magnetic order, or give one to a crystal that really has none.", "A U can give moments to a compound with one d electron that really has none, as it does the metal SrVO₃, and VO₂, whose ions really pair."], "caution": "Some of these results are doubtful; see the notes after them.", "values": {"electron_mass_mₑ": 1.3, "electron_masses_by_direction_mₑ": {"in the ab plane": 1.4, "along c": 1.2}, "electron_density_of_states_mass_mₑ": 2.1, "effective_density_of_conduction_states_at_300_K_per_cm3": 7.9e+19, "distance_to_the_next_conduction_band_of_its_spin_eV": 0.22, "hole_mass_mₑ": 3.7, "hole_masses_by_direction_mₑ": {"in the ab plane": 2.8, "along c": 10}, "hole_density_of_states_mass_mₑ": 6.5, "effective_density_of_valence_states_at_300_K_per_cm3": 4.1e+20, "distance_to_the_next_valence_band_of_its_spin_eV": 2.49}, "structure": {"cell": {"a": 4.991, "c": 4.469}, "sites": [["Ti", "2c", "1/3", "2/3", 0], ["Nb", "1b", 0, 0, 0.5], ["O", "6k", 0.3286, 0, 0.243]], "relaxed_in": "r²SCAN+U (U = 1.4 eV on Ti)", "starting_structure": "a calculated one from the Alexandria database"}, "ground_state": {"method": "r²SCAN+U", "program": "dft", "energy_above_hull_meV_per_atom": 50, "magnetic_order": "antiferromagnetic", "kind_of_order_is_decided_in_this_method": false}, "notes_on_the_results": {"notes": ["The gap of these bands, 0.53 eV, is well under HSE06's, 1.09, but HSE06 can overstate the gaps of such compounds, so either may be the nearer.", "The real crystal may be a metal, without these band edges.", "The magnetic cell is twice as large as the crystal's primitive cell. That folds the bands, so the next band can be the same one, brought from another wavevector.", "The remaining notes are on the crystal's structure and ground state.", "The magnetic order is undecided, since the states that were compared may fill their orbitals differently.", "In its magnetic order, a distortion strains the crystal by up to 1.3% and shifts atoms by up to 0.06 Å, which is averaged out in the structure that is given."], "on_the_method": {"known_error": "We have no test on magnets or on bands as narrow as its holes', whose masses depend strongly on the functional and the U, and whose real carriers often hop as small polarons."}}, "run_times": {"this_property": ["r²SCAN+U single point with band energies, 6 runs (18 atoms, 245 k-points, spin-polarised): from 24 s (bands at 1 k-point) to 75 s (bands at 320 k-points) on 16 vCPUs (AMD EPYC), summing to 5.6 min.", "BoltzTraP2, band interpolation and Boltzmann transport (18 atoms, 8 bands, 598 irreducible k-points): 10 s on 4 vCPUs (AMD EPYC).", "Together these used 90 vCPU-minutes."]}}